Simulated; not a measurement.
{"formula": "Fe6Zn2CN", "space_group": "C2/m", "property": "altermagnetism and spin splitting", "method": {"name": "r²SCAN", "program": "dft", "known_error": "Its classing of a given order agreed with a second analysis for all 137 antiferromagnets in our tests, so it is as sure as the calculated order and structure."}, "notes": ["The remaining notes are on the crystal's structure and ground state.", "r²SCAN can give a metal moments that are too large, or that the real one lacks, and can choose the wrong order."], "caution": "The crystal's structure or ground state is in some doubt; see the notes after the results.", "values": {"is_altermagnet": false, "largest_spin_moment_within_a_sphere_μB": 2.42, "best_other_order_less_best_altermagnet_meV_per_magnetic_atom": -109}, "structure": {"cell": {"a": 5.55, "b": 5.291, "c": 7.66, "beta": 93.73}, "sites": [["Fe", "4e", 0.25, 0.25, 0], ["Fe", "4f", 0.25, 0.25, 0.5], ["Fe", "4i", 0.0012, 0, 0.7496], ["Zn", "4i", 0.498, 0, 0.2474], ["C", "2a", 0, 0, 0], ["N", "2c", 0, 0, 0.5]], "relaxed_in": "r²SCAN", "starting_structure": "a calculated one, made by putting other elements into a structure from the Materials Project or the Crystallography Open Database and relaxing it with the learned potential PET-OMat"}, "ground_state": {"method": "r²SCAN", "program": "dft", "energy_above_hull_meV_per_atom": 62, "magnetic_order": "antiferromagnetic"}, "notes_on_the_results": {"notes": ["In the calculated order, spins are parallel out to 2.65 Å, and opposed in all of the Fe2–Fe3 pairs at 2.77 Å and in all of the Fe1–Fe1 pairs at 2.78 Å. An element's sites are numbered as they come in the structure. The real crystal's pattern can be another.", "It isn't an altermagnet, since a translation takes one spin's atoms to the other's, which makes the two spins' bands the same at every k-point. Of the orders that were searched, the best altermagnet lies 109 meV per Fe higher. That compares the best order of each sort on the structure and k-points of the search's rougher runs, and so leaves out what each gains by relaxing.", "The remaining notes are on the crystal's structure and ground state.", "The crystal's relaxation began in space group P4/mmm with 10 atoms in the primitive cell, and didn't keep that symmetry.", "Against the structure on which the magnetic orders were first compared, the lowest one's relaxation strains the crystal by up to 5.2%."]}}